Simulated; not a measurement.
{"material": "amorphous SiO₂/largely crystalline HfO₂ with an oxide layer of 75% Ti and 25% Eu", "family": "dipole layers between amorphous silica and largely crystalline hafnia", "design": {"dopant": "Eu", "codopant": "Ti", "share": 75}, "added_cations_1e14_per_cm2": {"Eu": 1.81, "Ti": 5.44}, "method": "Learned potentials made this structure. NEP89 quenched the two films, and PET-MAD relaxed them, and then, with every mass set to 25 u, melted the middle of the stack at 5000 K, held it at 3200 K for 4.5 ps, cooled it to 1400 K in 9 ps and then to 100 K, and relaxed it. r²SCAN in VASP at 420 eV (PAW, Γ point, dipole correction) then relaxed it for up to 12 steps, towards 0.12 eV/Å. Atoms tagged 0 stayed where the potentials put them, and those tagged 2 moved as one body. A threshold shift is the vacuum step of a blank, which is the same stack with a layer of HfO₂, less this stack's. The learned potential is poor for open 4f shells, so it melted Y in place of Eu, and only the DFT relaxation tells the two apart. There Eu is trivalent, with its 4f electrons held in the core, so their levels are left out of the gap. Our DFT code has no PAW file of Eu, Gd or Yb with 4f in the core, so VASP calculated these cells. The undoped ones are our DFT code's.", "check_against_measurements": "This method missed its check: for six elements, differences between mean shifts were 0.32 V off, where 0.25 was allowed and predicting no change gives 0.44. That supports a large change's direction, and not its size. The other quantities are unchecked. No measured shift was compared for Eu. Measured with Ti alone, in other stacks: about +0.25 V for 1 nm of its oxide (Maeng et al., Applied Physics Letters 96, 082905, 2010).", "limits": "There is no silicon channel, gate metal or fixed charge, and the layer was put at the interface by hand. The potentials have no explicit long-range electrostatics. PET-MAD's energies favour large dipoles more than r²SCAN's do, so it probably exaggerates differences between layers. The slab's free faces can set its gap. The melt's height is fixed by an assumed volume for each oxide, which the added thickness mostly repeats.", "note": "This is one small glass. Its step scatters from glass to glass by 0.6 to 1.2 V, depending on the layer, so only the mean of many is a prediction. A state's shares are of its weight inside VASP's PAW spheres, and another division would give other shares.", "zero_of_the_shifts": "The blank only adds HfO₂ to HfO₂, which should shift nothing, yet its vacuum step lies 0.26 ± 0.05 V from that of the stack with no layer, for an unknown cause. So the zero of these shifts is unsure by about that much, and those from the blank were mostly more negative than the measured ones. This layer's mean shift is negative from the blank and positive from the stack with no layer, so the calculation doesn't show which way it moves a threshold.", "threshold_shift_of_all_cells_V": {"mean": -0.197, "standard_error": 0.057, "cells": 125, "mean_from_the_stack_with_no_layer": 0.061}, "r2SCAN": {"vacuum_step_hafnia_less_silica_eV": -1.12, "slab_gap_eV": 2.918, "highest_filled_state_shares": {"O": 0.91, "Si": 0.0, "Hf": 0.08, "Ti": 0.01, "Eu": 0.0}, "lowest_empty_state_shares": {"O": 0.09, "Si": 0.0, "Hf": 0.04, "Ti": 0.86, "Eu": 0.01}, "threshold_shift_V": -0.473, "largest_force_left_eV_per_angstrom": 0.374, "dopants": {"Eu": {"effective_coordination_number": 5.66, "oxygen_bond_angstrom": 2.315, "share_of_its_oxygens_on_Si": 0.25, "share_of_its_oxygens_on_Hf": 0.92}, "Ti": {"effective_coordination_number": 4.34, "oxygen_bond_angstrom": 1.868, "share_of_its_oxygens_on_Si": 0.29, "share_of_its_oxygens_on_Hf": 0.57}}, "Si_O_Si_bridges": 43, "oxygens_on_one_Si": 10, "O_O_bonds": 0}, "structure_from_the_learned_potentials": {"cell_angstrom": [10.5, 10.5, 29.0], "elements": "O O O Si O Si O Si O O O Si Si O Si O Si O O Si O O O Si Si O O O Si Si O Si O Si O Si O Si O Si O O Si O Si O O O O Si O O O O O O O O O O Si O Si O Si O O O O O Si O O O O O Hf O Hf Hf Hf Hf O O O O Hf O O Hf O O Hf O O Hf O O Hf O O O Hf O O O O Hf O Hf Hf O O O Hf O Hf O Hf O Hf O O Hf O O O O O O O O O O Hf Hf O Hf O Hf O O Hf O O Ti O Eu O O O Ti O Eu O O O O O Ti Ti O O Ti O O Ti", "tags": "00010110010111000001011011011100011010101001101101001010110000110101000111112111221121212222221222112111212122122211121211122221211211212212211211111111111111111111111", "positions_angstrom": [[5.747, 2.725, 7.68], [1.735, 3.892, 5.711], [0.318, 4.396, 7.858], [6.121, 3.262, 9.167], [6.294, 5.914, 7.54], [5.57, 3.299, 13.628], [0.186, 5.345, 10.397], [0.259, 4.372, 6.231], [9.318, 0.576, 5.45], [8.316, 5.531, 16.314], [5.131, 6.697, 5.444], [7.537, 8.344, 13.874], [1.122, 5.071, 9.109], [9.455, 2.024, 12.7], [8.843, 1.992, 6.11], [10.344, 5.91, 5.827], [7.461, 5.685, 8.642], [9.013, 8.357, 6.09], [1.593, 8.544, 7.814], [6.377, 7.525, 10.91], [6.5, 4.325, 5.489], [5.857, 8.761, 9.97], [9.082, 8.278, 14.292], [5.953, 2.95, 6.091], [2.773, 7.812, 8.696], [3.287, 4.639, 11.656], [3.918, 0.04, 8.676], [5.037, 6.663, 11.301], [6.938, 6.424, 16.305], [4.436, 9.588, 9.921], [9.634, 3.344, 5.62], [9.035, 6.769, 6.292], [1.346, 0.962, 8.482], [2.507, 3.398, 10.905], [3.508, 2.158, 10.895], [6.416, 5.857, 5.911], [2.09, 6.381, 8.914], [2.049, 9.017, 6.331], [6.06, 1.99, 10.186], [10.226, 0.905, 8.513], [7.296, 6.539, 10.014], [4.352, 7.884, 7.783], [3.193, 3.701, 6.439], [2.207, 3.925, 9.438], [4.823, 5.066, 11.328], [0.735, 9.336, 5.474], [3.2, 8.531, 10.066], [5.75, 4.488, 12.524], [9.304, 1.963, 7.679], [4.941, 1.533, 11.295], [8.743, 6.346, 7.864], [9.842, 10.011, 7.786], [7.028, 3.063, 14.343], [4.4, 3.028, 5.526], [7.122, 7.953, 12.308], [3.531, 5.275, 6.92], [5.164, 4.392, 9.876], [1.429, 4.626, 13.363], [7.236, 1.981, 5.775], [2.794, 10.474, 6.439], [9.833, 9.723, 6.186], [7.792, 6.409, 5.336], [0.091, 1.594, 11.61], [5.39, 1.919, 12.774], [3.943, 6.858, 6.547], [9.978, 1.125, 10.149], [7.516, 4.09, 8.959], [6.722, 7.312, 14.906], [2.828, 7.73, 5.733], [3.059, 2.506, 7.562], [2.815, 0.906, 7.791], [4.626, 10.451, 11.285], [2.38, 5.704, 19.12], [3.268, 0.594, 17.523], [4.212, 3.546, 14.508], [2.346, 3.895, 16.303], [0.392, 5.615, 23.233], [7.825, 2.693, 17.764], [6.902, 0.587, 15.875], [0.182, 1.352, 19.582], [2.144, 8.279, 22.129], [7.391, 5.616, 23.233], [2.084, 0.302, 19.822], [9.103, 7.559, 19.903], [7.393, 6.868, 21.65], [5.746, 8.084, 19.982], [9.142, 8.279, 22.132], [5.408, 5.613, 19.397], [7.39, 4.144, 21.846], [5.639, 3.028, 22.136], [0.391, 9.394, 21.846], [9.14, 4.468, 23.661], [7.393, 0.363, 23.239], [7.39, 1.617, 21.658], [3.582, 0.47, 14.43], [0.392, 0.362, 23.24], [5.646, 9.716, 23.661], [2.142, 4.466, 23.663], [3.532, 2.06, 16.097], [3.768, 3.033, 18.054], [7.394, 9.397, 21.842], [5.508, 1.968, 16.283], [2.648, 5.233, 14.763], [6.779, 9.761, 14.166], [5.637, 1.66, 23.612], [2.117, 8.111, 20.028], [2.14, 6.908, 23.601], [5.769, 9.255, 18.202], [5.642, 6.911, 23.603], [3.89, 5.615, 23.232], [7.55, 1.434, 19.482], [3.888, 4.142, 21.843], [9.14, 9.714, 23.664], [9.143, 1.658, 23.612], [1.789, 4.008, 18.267], [0.73, 8.113, 17.866], [0.453, 6.928, 19.351], [2.139, 1.656, 23.614], [7.292, 6.651, 19.559], [5.639, 4.47, 23.657], [2.076, 9.516, 18.296], [5.683, 5.466, 16.507], [6.972, 7.501, 17.634], [2.14, 3.025, 22.138], [0.391, 6.867, 21.648], [3.892, 6.868, 21.648], [2.144, 9.713, 23.659], [9.664, 3.319, 15.661], [9.144, 6.909, 23.605], [3.861, 8.352, 18.108], [0.124, 2.746, 17.912], [0.391, 1.615, 21.656], [5.415, 0.252, 19.474], [2.022, 2.863, 19.942], [9.14, 3.027, 22.137], [3.84, 1.528, 19.495], [3.889, 1.616, 21.656], [5.644, 8.279, 22.129], [7.896, 4.969, 18.783], [3.894, 0.363, 23.239], [3.896, 9.395, 21.845], [9.135, 2.72, 20.079], [3.92, 6.903, 19.563], [0.392, 4.142, 21.846], [9.145, 4.723, 13.078], [8.85, 3.214, 14.007], [5.414, 9.638, 16.282], [5.877, 3.9, 18.005], [1.053, 6.403, 15.363], [3.709, 6.837, 14.464], [7.299, 0.066, 17.755], [9.04, 4.225, 17.501], [1.635, 9.084, 14.529], [4.523, 8.78, 14.574], [1.074, 0.51, 12.34], [8.909, 0.828, 15.549], [0.477, 0.312, 17.67], [1.053, 2.934, 11.469], [1.372, 1.49, 15.314], [0.367, 7.702, 14.394], [10.332, 1.52, 16.391], [0.43, 7.038, 12.72], [9.096, 0.219, 19.752], [1.84, 0.286, 14.005], [0.024, 5.202, 18.304], [5.689, 2.711, 19.953], [0.19, 5.303, 12.267]]}, "structure_after_r2SCAN": {"cell_angstrom": [10.5, 10.5, 29.0], "elements": "O O O Si O Si O Si O O O Si Si O Si O Si O O Si O O O Si Si O O O Si Si O Si O Si O Si O Si O Si O O Si O Si O O O O Si O O O O O O O O O O Si O Si O Si O O O O O Si O O O O O Hf O Hf Hf Hf Hf O O O O Hf O O Hf O O Hf O O Hf O O Hf O O O Hf O O O O Hf O Hf Hf O O O Hf O Hf O Hf O Hf O O Hf O O O O O O O O O O Hf Hf O Hf O Hf O O Hf O O Ti O Eu O O O Ti O Eu O O O O O Ti Ti O O Ti O O Ti", "tags": "00010110010111000001011011011100011010101001101101001010110000110101000111112111221121212222221222112111212122122211121211122221211211212212211211111111111111111111111", "positions_angstrom": [[5.747, 2.725, 7.68], [1.735, 3.892, 5.711], [0.318, 4.396, 7.858], [6.107, 3.268, 9.162], [6.294, 5.914, 7.54], [5.191, 3.253, 13.506], [0.03, 5.614, 10.365], [0.259, 4.372, 6.231], [9.318, 0.576, 5.45], [7.174, 5.298, 15.849], [5.131, 6.697, 5.444], [7.222, 8.344, 13.763], [0.987, 5.114, 9.17], [9.08, 2.343, 12.401], [8.843, 1.992, 6.11], [10.344, 5.91, 5.827], [7.461, 5.685, 8.642], [9.013, 8.357, 6.09], [1.593, 8.544, 7.814], [6.359, 7.504, 10.826], [6.5, 4.325, 5.489], [5.834, 8.728, 9.873], [8.536, 8.098, 14.627], [5.953, 2.95, 6.091], [2.744, 7.762, 8.692], [3.188, 4.615, 11.587], [3.918, 0.04, 8.676], [5.012, 6.646, 11.219], [5.942, 6.382, 15.707], [4.424, 9.535, 9.846], [9.634, 3.344, 5.62], [9.035, 6.769, 6.292], [1.346, 0.962, 8.482], [2.357, 3.304, 10.988], [3.476, 2.165, 10.714], [6.416, 5.857, 5.911], [2.099, 6.32, 8.92], [2.049, 9.017, 6.331], [6.033, 1.993, 10.195], [10.226, 0.905, 8.513], [7.312, 6.523, 9.997], [4.352, 7.884, 7.783], [3.193, 3.701, 6.439], [1.87, 3.84, 9.581], [4.708, 5.052, 11.223], [0.735, 9.336, 5.474], [3.172, 8.506, 10.057], [5.612, 4.384, 12.394], [9.304, 1.963, 7.679], [4.842, 1.493, 11.208], [8.743, 6.346, 7.864], [9.842, 10.011, 7.786], [6.596, 3.029, 14.294], [4.4, 3.028, 5.526], [7.145, 7.998, 12.142], [3.531, 5.275, 6.92], [5.099, 4.404, 9.776], [1.121, 4.958, 13.023], [7.236, 1.981, 5.775], [2.794, 10.474, 6.439], [9.833, 9.723, 6.186], [7.792, 6.409, 5.336], [-0.23, 1.599, 11.582], [5.13, 1.802, 12.748], [3.943, 6.858, 6.547], [9.836, 1.199, 10.06], [7.516, 4.09, 8.959], [6.04, 7.321, 14.363], [2.828, 7.73, 5.733], [3.059, 2.506, 7.562], [2.815, 0.906, 7.791], [4.572, 10.382, 11.237], [1.535, 5.711, 18.498], [2.503, 0.568, 16.906], [3.702, 3.562, 14.083], [1.702, 3.861, 15.715], [-0.472, 5.589, 22.566], [7.04, 2.552, 17.133], [6.328, 0.754, 15.426], [-0.608, 1.316, 18.962], [1.279, 8.253, 21.461], [6.527, 5.59, 22.566], [1.272, 0.254, 19.123], [8.242, 7.547, 19.231], [6.528, 6.842, 20.982], [4.882, 8.098, 19.329], [8.277, 8.253, 21.464], [4.536, 5.651, 18.695], [6.526, 4.118, 21.178], [4.774, 3.002, 21.468], [-0.474, 9.368, 21.178], [8.276, 4.442, 22.993], [6.529, 0.337, 22.572], [6.525, 1.591, 20.99], [2.882, 0.409, 13.811], [-0.473, 0.336, 22.572], [4.782, 9.69, 22.993], [1.277, 4.44, 22.995], [2.791, 2.085, 15.54], [2.95, 2.986, 17.494], [6.53, 9.37, 21.174], [4.762, 1.973, 15.799], [2.486, 5.436, 14.418], [6.536, 9.813, 13.85], [4.772, 1.634, 22.944], [1.216, 8.114, 19.321], [1.275, 6.882, 22.933], [4.893, 9.274, 17.483], [4.777, 6.885, 22.935], [3.026, 5.589, 22.564], [6.736, 1.336, 18.892], [3.024, 4.116, 21.175], [8.275, 9.688, 22.996], [8.279, 1.632, 22.944], [1.015, 4.026, 17.622], [-0.168, 8.016, 17.101], [-0.406, 6.915, 18.721], [1.274, 1.63, 22.946], [6.408, 6.664, 18.93], [4.774, 4.444, 22.99], [1.243, 9.505, 17.517], [4.537, 5.562, 15.752], [6.022, 7.443, 17.01], [1.275, 2.999, 21.47], [-0.473, 6.841, 20.98], [3.027, 6.842, 20.98], [1.28, 9.687, 22.991], [9.124, 3.501, 15.239], [8.28, 6.883, 22.938], [3.02, 8.353, 17.442], [-0.642, 2.75, 17.404], [-0.473, 1.589, 20.988], [4.594, 0.24, 18.799], [1.197, 2.852, 19.31], [8.275, 3.001, 21.469], [2.993, 1.469, 18.87], [3.024, 1.59, 20.988], [4.78, 8.253, 21.461], [7.041, 4.912, 18.327], [3.029, 0.337, 22.571], [3.032, 9.369, 21.177], [8.282, 2.705, 19.404], [3.056, 6.934, 18.904], [-0.473, 4.116, 21.178], [8.735, 5.106, 12.869], [8.334, 3.528, 13.622], [4.729, 9.767, 15.592], [5.069, 3.869, 17.368], [0.959, 6.319, 15.426], [3.169, 7.134, 13.767], [6.561, -0.018, 17.217], [8.189, 4.143, 17.092], [0.974, 9.22, 15.146], [4.228, 8.995, 13.633], [0.184, 0.193, 12.303], [8.315, 0.931, 15.012], [-0.335, 0.317, 17.08], [1.104, 2.563, 11.683], [0.78, 1.538, 14.813], [-0.113, 7.691, 14.999], [9.691, 1.631, 15.828], [0.019, 7.452, 13.11], [8.308, 0.193, 19.19], [1.146, 0.034, 13.845], [-0.82, 5.192, 17.726], [4.867, 2.687, 19.324], [-0.172, 5.874, 12.248]]}, "run_times": ["melt and quench of 2 cells with the learned potential PET-MAD, 64 runs (167 atoms): 2,162 to 5,588 s each on 4 vCPUs (AMD EPYC, Intel Xeon).", "r²SCAN relaxation in VASP, 128 runs (167 atoms): 905 to 18,581 s each on 16 vCPUs (AMD EPYC, Intel Xeon).", "HSE06 single point in VASP, 4 runs (167 atoms): 1,545 to 2,309 s each on 16 vCPUs (AMD EPYC)."]}